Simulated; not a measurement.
{"formula": "AgAlGe2O6", "space_group": "C2/c", "property": "relaxed structure and formation energy", "method": {"name": "r²SCAN", "program": "dft", "known_error": "On oxides and halides in our tests, it missed measured formation enthalpies by 0.07 eV per atom and volumes by 1% on average. Its competing phases and elements may have used any of our builds. Put on one zero, their energies agreed within 0.13 meV per atom in nine of ten, but about one magnetic run in fifty ended in another state."}, "notes": ["A learned potential took the relaxation's first steps, and DFT finished it. No distortion of lower symmetry was looked for, except any that an order of spins or orbitals brings, so the crystal may be unstable against one.", "The hull is built from a list of measured and predicted phases of these elements, in the same method. Most of those were relaxed by a learned potential and then loosely by DFT, which in a few left the potential's cell as it was.", "In our tests the cohesive energies of 22 transition metals missed by 0.4 eV per atom on average, and a compound carries its elements' errors in proportion.", "A label such as O1 counts that element's sites, in the structure's order.", "The formation energy is relative to fcc Ag, fcc Al, diamond Ge and O₂ molecules.", "Our list of phases has no other structure of this formula, so none was compared.", "r²SCAN puts Cu's and Ag's filled d levels too high, so such a compound's gap is typically 0.8 to 1.5 eV too narrow, and can close."], "structure": {"cell": {"a": 9.997, "b": 10.932, "c": 5.432, "beta": 112.04}, "sites": [["Ag", "4e", 0, 0.0978, 0.25], ["Al", "4e", 0, 0.7855, 0.25], ["Ge", "8f", 0.1907, 0.417, 0.1875], ["O", "8f", 0.0928, 0.2894, 0.045], ["O", "8f", 0.1233, 0.1125, 0.6932], ["O", "8f", 0.1537, 0.4577, 0.4688]], "relaxed_in": "r²SCAN", "before_relaxation": {"source": "a calculated one from the Alexandria database", "space_group": "C2/c", "cell": {"a": 10.367, "b": 11.165, "c": 5.51, "beta": 113.36}, "sites": [["Ag", "4e", 0, 0.1007, 0.25], ["Al", "4e", 0, 0.7809, 0.25], ["Ge", "8f", 0.1995, 0.4171, 0.1854], ["O", "8f", 0.0954, 0.2946, 0.0428], ["O", "8f", 0.1184, 0.1185, 0.6889], ["O", "8f", 0.1667, 0.4584, 0.4676]]}}, "values": {"formation_energy_eV_per_atom": -1.889, "energy_above_hull_meV_per_atom": 75, "cohesive_energy_eV_per_atom": 5.02, "band_gap_eV": 1.97, "gap_is_direct": false, "least_direct_gap_eV": 2.2, "density_g_per_cm3": 4.54, "volume_Å3_per_atom": 13.76, "magnetic_order": "none", "dimensions_of_bonding": 3, "is_polar": false, "nearest_neighbours_Å": {"Ge–O": 1.71, "Al–O": 1.73, "Ag–O": 2.26}, "neighbours": {"Ag": "6 O (2 at 2.26, 2 at 2.68 and 2 at 2.69 Å, the nearest two 172° apart)", "Al": "4 O (2 at 1.73 and 2 at 1.77 Å) [AlO₄ tetrahedron, angles 102 to 123°]", "Ge": "4 O (1 at 1.71, 1 at 1.75 and 2 at 1.76 Å) [GeO₄ tetrahedron, angles 105 to 113°]", "O1": "1 Ge at 1.71 Å, 1 Al at 1.73 Å (Ge–O–Al 145°) and 1 Ag at 2.69 Å", "O2": "1 Ge at 1.75 Å, 1 Al at 1.77 Å (Ge–O–Al 140°) and 2 Ag at 2.26 and 2.68 Å", "O3": "2 Ge at 1.76 Å (136° apart)"}, "shortest_distances_of_other_pairs_Å": {"Ag–Al": 3.0, "Ge–Ge": 3.27, "Al–Ge": 3.28, "Ag–Ge": 3.44, "Ag–Ag": 3.46}, "lowest_mixture_of_other_formulas": [{"formula": "GeO2", "space_group": "P4_2/mnm", "share_of_atoms": 0.6, "formation_energy_eV_per_atom": -1.818, "structure_is_from": "the Materials Project"}, {"formula": "AgAlO2", "space_group": "P6_3/mmc", "share_of_atoms": 0.4, "formation_energy_eV_per_atom": -2.182, "structure_is_from": "the Materials Project"}], "energy_above_that_mixture_meV_per_atom": 75}, "notes_on_the_results": {"notes": ["Through its 6 O, Ag shares edges with 2 Ag and 3 Al, and corners with 6 Ge. Through its 4 O, Al shares edges with 3 Ag, and corners with 4 Ge. Through its 4 O, Ge shares corners with 3 Ag, 2 Al and 2 Ge (Ge–O–Ge 136°).", "No moments survive from a start with parallel spins.", "The band gap is indirect, from the zone-boundary point k = (0, 1, 0) to Γ. The least direct gap lies at Γ. Here k is in the reciprocal axes of the conventional cell."]}, "run_times": {"relaxation_and_ground_state": ["The learned potential PET-MAD, first guess at the structure, which DFT may not use (20 atoms): 14 s on 4 vCPUs (AMD EPYC).", "r²SCAN single point (20 atoms, 36 k-points, spin-polarised): 19 s on 4 vCPUs (AMD EPYC).", "r²SCAN single point (20 atoms, 168 k-points): 11 s on 16 vCPUs (AMD EPYC).", "r²SCAN relaxation (20 atoms, 36 k-points, 5 steps): 10 s on 16 vCPUs (AMD EPYC).", "r²SCAN single point with band energies (20 atoms, 36 k-points, bands at 64 k-points): 9 s on 16 vCPUs (AMD EPYC).", "r²SCAN single point with band energies, 2 runs (20 atoms, 36 k-points): 13 s (bands at 15 k-points) and 14 s (bands at 10 k-points) on 4 vCPUs (AMD EPYC).", "Together these used 12 vCPU-minutes."]}}